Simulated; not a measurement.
{"formula": "MgMo3Se4", "space_group": "P-1", "property": "band gap", "method": {"name": "HSE06, without phonons or spin–orbit coupling, but for the values that name the coupling", "program": "dft", "known_error": "In our tests on 150 semiconductors to which it gave 1 to 4 eV, HSE06 missed the measured gap by 0.3 eV on average, and was up to about 1 eV too narrow in ionic ones."}, "notes": ["HSE06's band edges were sought on its k-mesh, at points where the ground state's bands lie at or near their edges, and where its own levels pointed to a narrower gap. So a place that symmetry doesn't fix is usually taken from those bands, and is only rough.", "Coordinates of k are in the reciprocal axes of the conventional cell."], "structure": {"cell": {"a": 6.933, "b": 7.013, "c": 6.989, "alpha": 83.28, "beta": 91.98, "gamma": 82.85}, "sites": [["Mg", "1a", 0, 0, 0], ["Mg", "1f", 0.5, 0, 0.5], ["Mo", "2i", 0.043, 0.7526, 0.4156], ["Mo", "2i", 0.0779, 0.5317, 0.7541], ["Mo", "2i", 0.2551, 0.4176, 0.4508], ["Se", "2i", 0.1447, 0.1236, 0.2962], ["Se", "2i", 0.2168, 0.632, 0.1136], ["Se", "2i", 0.2872, 0.1921, 0.786], ["Se", "2i", 0.37, 0.6906, 0.6315]], "relaxed_in": "r²SCAN", "starting_structure": "a calculated one from the Alexandria database"}, "values": {"band_gap_eV": 1.92, "gap_type": "indirect", "valence_top_at": "near k = (0.45, −0.1, 0.25)", "conduction_bottom_at": "near k = (0.13, 0.31, 0.5)", "least_direct_gap_eV": 2.05, "least_direct_gap_at": "near k = (0.48, −0.01, 0.3)", "band_gap_with_spin_orbit_eV": 1.91}, "ground_state": {"method": "r²SCAN", "program": "dft", "energy_above_hull_meV_per_atom": 0, "band_gap_eV": 1.38, "magnetic_order": "none"}, "notes_on_the_results": {"notes": ["The gap with spin–orbit coupling is HSE06's, less the 0.01 eV that the coupling takes from the gap in r²SCAN on this structure.", "The remaining notes are on the crystal's structure and ground state.", "The crystal's relaxation began in space group P-1 with 32 atoms in the primitive cell, and ended within 0.03 Å of a smaller cell in that group."]}, "run_times": {"this_property": ["HSE06 single point with band energies (16 atoms, 48 k-points, bands at 13 k-points): 50 s on 32 vCPUs (Intel Xeon).", "r²SCAN+SOC single point with band energies (16 atoms, 36 k-points, with a search for the band edges over many further k-points): 35 s on 16 vCPUs (Intel Xeon).", "Together these used 36 vCPU-minutes.", "Of these, the runs added for a study of the band edges with spin–orbit coupling (methods run: r²SCAN+SOC) used 9.3 vCPU-minutes.", "A calculation may also rest on runs that weren't added for it."]}}